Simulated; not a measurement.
{"formula": "LaVNiP2", "space_group": "I-4m2", "property": "plasma frequency and Fermi velocity", "method": {"name": "r²SCAN", "program": "The DFT code and BoltzTraP2 26.3.1", "known_error": "In our tests on 28 metals, its plasma frequencies missed the measured ones by 13% in the median and were mostly too high, most of all in the magnets Fe and FeSn, at 1.7 and 2.6 times the measured."}, "notes": ["BoltzTraP2 interpolated the bands from 210 irreducible k-points. The sums over the Fermi surface are at 300 K, without spin–orbit coupling. The plasma frequency is Drude's, unscreened. All electrons are taken to have one mean free path λ, which isn't calculated. Correlations that make electrons heavier are left out.", "These are the figures of the magnetic order that is given, and can change much with that order.", "The remaining notes are on the crystal's structure and ground state.", "r²SCAN can give a metal moments that are too large, or that the real one lacks, and can choose the wrong order."], "structure": {"cell": {"a": 3.852, "c": 11.727}, "sites": [["La", "2a", 0, 0, 0], ["V", "2c", 0, 0.5, 0.25], ["Ni", "2d", 0, 0.5, 0.75], ["P", "4e", 0, 0, 0.3592]], "relaxed_in": "r²SCAN", "starting_structure": "a calculated one from the Alexandria database"}, "values": {"plasma_frequency_eV": 1.81, "rms_fermi_velocity_1e5_m_per_s": 2.58, "resistivity_times_mean_free_path_1e-16_ohm_m2": 42.0, "lowest_plasma_frequency_eV": 1.7, "highest_plasma_frequency_eV": 1.86, "resistivity_times_mean_free_path_along_best_axis_1e-16_ohm_m2": 41.9, "resistivity_times_mean_free_path_along_worst_axis_1e-16_ohm_m2": 42.0, "spin_polarisation_of_current_percent": 85}, "ground_state": {"method": "r²SCAN", "program": "dft", "energy_above_hull_meV_per_atom": 103, "magnetic_order": "ferromagnetic"}, "notes_on_the_results": {"notes": ["The plasma frequency is 1.86 eV in the ab plane and 1.70 along c, with a root mean square of 1.81.", "The resistivity times λ is 42.0 × 10⁻¹⁶ Ω m² in the ab plane and 41.9 along c, with a harmonic mean of 42.0.", "The mean plasma frequency is 1.74 eV for the majority spin and 0.49 eV for the minority spin, which add in squares. In these sums the two spins have 0.28 and 0.05 states per eV and atom, with root-mean-square velocities of 2.69 and 1.81 × 10⁵ m/s. With one relaxation time, the current's spin polarisation is 85%, in favour of the majority spin."]}, "run_times": {"this_property": ["r²SCAN single point with band energies (5 atoms, 1,568 k-points, bands at 87 k-points, spin-polarised): 54 s on 4 vCPUs (Intel Xeon).", "r²SCAN single point with band energies, 2 runs (5 atoms, 1,568 k-points, spin-polarised): 23 s (bands at 210 k-points) and 32 s (bands at 320 k-points) on 16 vCPUs (Intel Xeon).", "BoltzTraP2, band interpolation and Boltzmann transport, 2 runs (5 atoms, 8 bands): 3 s (87 irreducible k-points) and 4 s (210 irreducible k-points) on 4 vCPUs (AMD EPYC).", "Together these used 19 vCPU-minutes."]}}